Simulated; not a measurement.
{"formula": "K2Pb3Cl8", "space_group": "C2/m", "property": "refractive index and optical absorption", "method": {"name": "r²SCAN with spin–orbit coupling, by independent particles, with the shift that would give HSE06's gap without the coupling, and without excitons, local fields or phonons", "program": "dft", "known_error": "In our tests it missed 15 measured gaps of compounds of Tl, Pb or Bi by 0.4 eV on average, mostly too low, and eight refractive indices were 4% too high."}, "notes": ["Each transition is smeared by 0.1 eV, which limits how well an onset is placed.", "In our tests on five halides of Tl or Pb, HSE06's gap with the coupling was 0.4 to 1.0 eV narrower than the measured one.", "The remaining notes are on the crystal's structure and ground state.", "Without spin–orbit coupling, the gap in r²SCAN+rVV10 of a halide of Tl or Pb is typically about 10% too narrow.", "With spin–orbit coupling a gap in r²SCAN+rVV10 is usually too narrow, so it needn't be nearer the real one than the gap without."], "values": {"refractive_index_at_long_wavelengths": 1.84, "electronic_permittivity": 3.38, "refractive_index_at_589_nm": 1.9, "refractive_index_at_589_nm_by_polarisation": {"nearly perpendicular to the bc plane": 1.88, "at 9° from c": 1.9, "along b": 1.91}, "birefringence_at_long_wavelengths": 0.023, "birefringence_at_589_nm": 0.027, "abbe_number": 19, "onset_of_direct_absorption_at_1_per_μm_eV": 4.09, "onset_above_band_gap_eV": 0.21, "onset_of_direct_absorption_at_10_per_μm_eV": 4.35, "direct_absorption_at_589_nm_per_μm": 0, "efficiency_of_an_ideal_solar_cell_0.5_μm_thick_by_direct_absorption_percent": 0.0}, "structure": {"cell": {"a": 15.239, "b": 8.548, "c": 7.221, "beta": 109.54}, "sites": [["K", "4i", 0.2686, 0, 0.8422], ["Pb", "2a", 0, 0, 0], ["Pb", "4h", 0, 0.2614, 0.5], ["Cl", "4i", 0.1125, 0, 0.4153], ["Cl", "4i", 0.3848, 0, 0.5604], ["Cl", "8j", 0.1164, 0.2295, 0.905]], "relaxed_in": "r²SCAN+rVV10", "starting_structure": "a calculated one from the Open Quantum Materials Database"}, "ground_state": {"method": "r²SCAN+rVV10", "program": "dft", "energy_above_hull_meV_per_atom": 71, "magnetic_order": "none"}, "notes_on_the_results": {"notes": ["Every transition is moved up by 0.52 eV, which without the coupling would make the least direct gap 4.45 eV, as in HSE06. The coupling narrows r²SCAN's least direct gap by 0.47 eV, to 3.46 eV, which the shift makes 3.98 eV. It narrows r²SCAN's band gap by 0.47 eV, and the same change turns the 4.35 eV in HSE06 into 3.88 eV.", "The polarisations' onsets lie close together: their spread, from where one reaches 1 per μm to where all do, is 0.06 eV.", "Up to 11 eV, the mean ε₂, smoothed by 0.1 eV, has peaks of 3.5 at 4.7 eV, 5.7 at 6.0 eV and 4.4 at 7.0 eV.", "Without the coupling, by the same functional and shift, absorption would reach 1 per μm at 4.69 eV, which is 0.34 eV above its band gap of 4.35 eV; the spread between polarisations would be 0.46 eV; the index at 589 nm would be 1.86; the Abbe number would be 23.7; a film's efficiency would be 0.0%."]}, "run_times": {"this_property": ["r²SCAN single point (13 atoms, 24 k-points): 18 s on 4 vCPUs (Intel Xeon).", "r²SCAN single point (13 atoms, 100 k-points): 7 s on 16 vCPUs (Intel Xeon).", "r²SCAN single point with band energies, 3 runs (13 atoms, 24 k-points): from 13 s (bands at 36 k-points) to 20 s (bands at 78 k-points) on 16 vCPUs (Intel Xeon), summing to 47 s.", "HSE06 single point with band energies (13 atoms, 16 k-points, bands at 5 k-points): 33 s on 16 vCPUs (Intel Xeon).", "r²SCAN+SOC single point with band energies (13 atoms, 24 k-points, with a search for the band edges over many further k-points): 8 s on 16 vCPUs (AMD EPYC).", "r²SCAN+SOC single point with independent-particle optics (13 atoms, 64 k-points, 512-point k-mesh for the optics, 268 bands): 10 min on 16 vCPUs (Intel Xeon).", "r²SCAN single point with independent-particle optics (13 atoms, 64 k-points, 512-point k-mesh for the optics, 134 bands): 63 s on 16 vCPUs (Intel Xeon).", "r²SCAN single point with independent-particle optics (13 atoms, 48 k-points, 24-point k-mesh for the optics, 134 bands, k·p interpolation between the k-points): 1.7 min on 4 vCPUs (Intel Xeon).", "Together these used 3.5 vCPU-hours."]}}